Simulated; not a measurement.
{"formula": "Cu6FeTiSe8", "space_group": "P-42m", "property": "magnetic ground state among collinear orders", "method": {"name": "r²SCAN", "program": "dft", "known_error": "On metals of V to Ni other than oxides and halides in our tests, it told rightly whether a magnet has a net moment or is an antiferromagnet in 82 of 96, made strong magnets' net moments 14% too large on average, and gave moments to 13 of 22 that have no magnetic order. Its competing phases and elements may have used any of our builds. Put on one zero, their energies agreed within 0.13 meV per atom in nine of ten, but about one magnetic run in fifty ended in another state."}, "notes": ["The moments are spins alone, and a site's is that within a sphere whose radius is about 0.4 of its atom's shortest bond.", "A label such as Cu1 counts that element's sites, in the structure's order.", "The polarisation is averaged over about 0.1 eV.", "Moments that are too large can reverse the polarisation's sign, as they do in iron.", "In our tests r²SCAN made most magnetic metals' net moments too large, a few by over half. A weak moment can be several times too large, and even a large one may not be real.", "Without a U, r²SCAN can turn an insulating sulfide or selenide with moments into a metal, as r²SCAN did GaV₄S₈ in our tests, though most such metals had no gap in HSE06 either."], "caution": "Some of these results are doubtful; see the notes after them.", "values": {"magnetic_order": "ferromagnetic", "kind_of_order_is_decided_in_this_method": true, "net_moment_μB_per_formula_unit": 2.18, "magnetisation_T": 0.073, "site_moments_μB": {"Cu1": -0.09, "Cu2": -0.08, "Cu3": -0.1, "Fe": 2.98, "Ti": -0.03, "Se2": -0.04}, "spin_polarisation_at_fermi_level_percent": 62, "list_of_orders": [{"order": "parallel spins", "energy_meV_per_magnetic_atom": 0}, {"order": "spins opposed in none of the Fe–Fe pairs at 5.60 Å and half at 11.11 Å", "energy_meV_per_magnetic_atom": 3.9}, {"order": "spins opposed in none of the Fe–Fe pairs at 5.60 Å and all at 11.11 Å", "energy_meV_per_magnetic_atom": 9.1}, {"order": "spins opposed in all of the Fe–Fe pairs at 5.60 Å and all at 11.11 Å", "energy_meV_per_magnetic_atom": 41}]}, "structure": {"cell": {"a": 5.602, "c": 11.108}, "sites": [["Cu", "2e", 0.5, 0, 0], ["Cu", "2f", 0.5, 0, 0.5], ["Cu", "2g", 0, 0, 0.2467], ["Fe", "1a", 0, 0, 0], ["Ti", "1c", 0, 0, 0.5], ["Se", "4n", 0.2451, 0.2451, 0.1207], ["Se", "4n", 0.2487, 0.2487, 0.626]], "relaxed_in": "r²SCAN", "starting_structure": "a calculated one, made by putting other elements into a structure from the Materials Project or the Crystallography Open Database and relaxing it with the learned potential PET-OMat"}, "ground_state": {"method": "r²SCAN", "program": "dft", "energy_above_hull_meV_per_atom": 0}, "notes_on_the_results": {"notes": ["By their coarse meshes of k-points, the list's energies can be several meV off.", "This is the lowest state found from ten collinear starts. The list's distances and energies, per Fe, are from rougher runs with fewer k-points, on the structure relaxed from parallel spins. With the full k-points, and relaxed only where that promised a gain, the best other state of short period (spins opposed in none of the pairs at 5.60 Å and all at 11.11 Å) lies 7.4 meV per Fe higher. An order that turns over less often, as with two layers up and two down, or unevenly, as with one spin in four, lies closer to parallel spins, at +4.3 meV per Fe with the full k-points, but isn't counted as the best other state. The list leaves out further states, from +47 up.", "It isn't a half-metal: the minority spin has a gap of 0.85 eV, but the Fermi level lies 0.15 eV below it."]}}